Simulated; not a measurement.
{"formula": "Zr5C3N2", "space_group": "R-3m", "property": "plasma frequency and Fermi velocity", "method": {"name": "r²SCAN", "program": "The DFT code and BoltzTraP2 26.3.1", "known_error": "In our tests on 28 metals, its plasma frequencies missed the measured ones by 13% in the median and were mostly too high, most of all in the magnets Fe and FeSn, at 1.7 and 2.6 times the measured."}, "notes": ["BoltzTraP2 interpolated the bands from 515 irreducible k-points. The sums over the Fermi surface are at 300 K, without spin–orbit coupling. The plasma frequency is Drude's, unscreened. All electrons are taken to have one mean free path λ, which isn't calculated. Correlations that make electrons heavier are left out."], "structure": {"cell": {"a": 3.296, "c": 40.453}, "sites": [["Zr", "3a", 0, 0, 0], ["Zr", "6c", 0, 0, 0.1994], ["Zr", "6c", 0, 0, 0.3995], ["C", "3b", 0, 0, 0.5], ["C", "6c", 0, 0, 0.2988], ["N", "6c", 0, 0, 0.1002]], "relaxed_in": "r²SCAN", "starting_structure": "a calculated one, made by putting other elements into a structure from the Materials Project or the Crystallography Open Database and relaxing it with the learned potential PET-OMat"}, "values": {"plasma_frequency_eV": 5.57, "rms_fermi_velocity_1e5_m_per_s": 8.65, "resistivity_times_mean_free_path_1e-16_ohm_m2": 14.0, "lowest_plasma_frequency_eV": 4.52, "highest_plasma_frequency_eV": 6.03, "resistivity_times_mean_free_path_along_best_axis_1e-16_ohm_m2": 11.9, "resistivity_times_mean_free_path_along_worst_axis_1e-16_ohm_m2": 21.2}, "ground_state": {"method": "r²SCAN", "program": "dft", "energy_above_hull_meV_per_atom": 8, "magnetic_order": "none"}, "notes_on_the_results": {"notes": ["The plasma frequency is 6.03 eV in the ab plane and 4.52 along c, with a root mean square of 5.57.", "The resistivity times λ is 11.9 × 10⁻¹⁶ Ω m² in the ab plane and 21.2 along c, with a harmonic mean of 14.0."]}, "run_times": {"this_property": ["r²SCAN single point with band energies (10 atoms, 361 k-points, bands at 72 k-points): 8 s on 4 vCPUs (AMD EPYC).", "r²SCAN single point with band energies, 4 runs (10 atoms, 361 k-points): from 7 s (bands at 165 k-points) to 10 s (bands at 515 k-points) on 16 vCPUs (AMD EPYC), summing to 35 s.", "BoltzTraP2, band interpolation and Boltzmann transport, 3 runs (10 atoms, 3 bands): from 7 s (515 irreducible k-points) to 8 s (165 irreducible k-points) on 4 vCPUs (Intel Xeon), summing to 23 s.", "Together these used 11 vCPU-minutes."]}}